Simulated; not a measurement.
{"formula": "Y5Sc3", "space_group": "P4mm", "property": "a calculation that gave no result", "of": {"calculation": "the spins' linear response", "settings": {"transition": "Néel", "functional": "r2SCAN"}}, "method": {"name": "the spins' linear response, for the crystal as relaxed in r²SCAN", "program": "dft"}, "notes": ["The remaining notes are on the crystal's structure and ground state.", "r²SCAN can give a metal moments that are too large, or that the real one lacks, and can choose the wrong order."], "caution": "The crystal's structure or ground state is in some doubt; see the notes after the results.", "structure": {"cell": {"a": 5.133, "c": 9.168}, "sites": [["Y", "1a", 0, 0, 0.0001], ["Y", "1a", 0, 0, 0.4779], ["Y", "1b", 0.5, 0.5, -0.0026], ["Y", "2c", 0.5, 0, 0.7332], ["Sc", "1b", 0.5, 0.5, 0.483], ["Sc", "2c", 0.5, 0, 0.247]], "relaxed_in": "r²SCAN", "starting_structure": "a calculated one from the Alexandria database"}, "ground_state": {"method": "r²SCAN", "program": "dft", "energy_above_hull_meV_per_atom": 81, "magnetic_order": "antiferromagnetic"}, "notes_on_the_results": {"notes": ["The calculation in r²SCAN gave no ordering temperature. The response couldn't be completed, as happens where a moment dies on the finer mesh or the state is unstable, so there are no values.", "The remaining notes are on the crystal's structure and ground state.", "Against the structure on which the magnetic orders were first compared, the lowest one's relaxation strains the crystal by up to 1.8% and shifts atoms by up to 0.07 Å."]}, "run_times": {"this_calculation": ["r²SCAN single point (16 atoms, 32 k-points, spin-polarised, light settings): 24 s on 4 vCPUs (AMD EPYC).", "r²SCAN single point with exchange couplings, stopped by an error (16 atoms, 200 k-points, spin-polarised): 9.9 min on 16 vCPUs (AMD EPYC).", "Together these used 2.7 vCPU-hours."]}}